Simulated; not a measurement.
{"formula": "La2RuRh3As4", "space_group": "P-4m2", "property": "surface energy and work function", "of": {"face": "(0 0 1)", "terminations": ["half a plane of La, with Rh at 1.23 Å beneath it as cut", "half a plane of La, with As at 1.25 Å beneath it as cut"]}, "method": {"name": "r²SCAN on a slab", "program": "dft", "known_error": "In our r²SCAN tests, work functions were 0.2 eV too low on average and up to 0.7 (37 faces of 16 crystals), and five elements' mean surface energies within 21% of measurement; compounds' are untested."}, "notes": ["The surface stress is rough: in our test on one face of a metal, it went from 0.8 to 1.9 N/m with the mesh and the thickness.", "The cut leaves half of one plane on each side, and a face that ends in a whole plane can have very different values.", "The cut breaks 21.4 La–As (3.23 to 3.30 Å), 18.8 La–Rh (3.30 to 3.57 Å), 5.4 La–Ru (3.35 Å) and 5.4 Rh–As (2.49 Å) bonds per nm², for the two new faces together.", "The slab's two sides differ, so its energy and stress are their means, and any pair of numbers is in the order of the terminations.", "The slab is bare and stoichiometric. A learned potential (PET-OMat) chose its cut and starting positions, from which r²SCAN relaxed it, with its middle held. A reconstruction may have been missed, and no other thickness was tried."], "values": {"mean_surface_energy_J_per_m2": 1.45, "work_function_eV": [2.0, 1.98], "mean_tensile_surface_stress_averaged_over_directions_N_per_m": 0.6, "outer_atoms_move_out_from_slab_middle_A": [{"La": -0.27}, {"La": -0.49}]}, "structure": {"cell": {"a": 4.32, "c": 9.921}, "sites": [["La", "2g", 0, 0.5, 0.258], ["Ru", "1a", 0, 0, 0], ["Rh", "1b", 0.5, 0.5, 0], ["Rh", "2g", 0, 0.5, 0.6175], ["As", "1c", 0.5, 0.5, 0.5], ["As", "1d", 0, 0, 0.5], ["As", "2g", 0, 0.5, 0.8681]], "relaxed_in": "r²SCAN", "starting_structure": "a calculated one from the Alexandria database", "slab": {"atoms": 40, "thickness_A": 19.8, "surface_cell": {"a": 6.11, "b": 6.11, "gamma": 90.0}}}, "ground_state": {"method": "r²SCAN", "program": "dft", "energy_above_hull_meV_per_atom": 0, "magnetic_order": "none"}, "notes_on_the_results": {"notes": ["Another cut of this face gives 1.42 J/m², as the mean of its two sides."]}, "run_times": {"this_property": ["The learned potential PET-OMat, first guess at the structure, which DFT may not use (10 atoms): 11 s on 4 vCPUs (Intel Xeon).", "The learned potential PET-OMat, screening and relaxations of candidate slabs, 3 runs (at most 112 atoms): from 26 s (1 face) to 4.5 min (13 faces) on 16 vCPUs (AMD EPYC), summing to 6.3 min.", "r²SCAN relaxation in a fixed cell, 4 runs (cell with vacuum): from 48 s (40 atoms, 36 k-points, 5 steps) to 4.8 min (40 atoms, 24 k-points, 9 steps) on 16 vCPUs (Intel Xeon), summing to 8.0 min.", "r²SCAN single point, 8 runs: from 31 s (10 atoms, 1,183 k-points) to 2.0 min (30 atoms, 78 k-points, cell with vacuum) on 16 vCPUs (Intel Xeon), summing to 10 min.", "Together these used 6.5 vCPU-hours.", "These runs were for 4 cuts of its faces together."]}}